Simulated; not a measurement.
{"formula": "Te2O5", "space_group": "P2_1", "property": "phonon-limited carrier mobility", "of": {"carriers": "electrons"}, "method": {"name": "An attempt at the Boltzmann equation with all phonons and electron–phonon matrix elements in PBEsol at the structure given", "program": "ABINIT 10.8.3, and our DFT code for HSE06's bands", "known_error": "In our tests it found imaginary phonons in several crystals that exist at 300 K, among them halides of silver and thallium, and cubic perovskites."}, "notes": ["The values leave out spin–orbit coupling.", "The remaining notes are on the crystal's structure and ground state.", "The gap in r²SCAN is typically 20 to 30% too narrow, by our tests."], "structure": {"cell": {"a": 5.411, "b": 4.73, "c": 8.028, "beta": 103.82}, "sites": [["Te", "2a", 0.1379, 0, 0.3785], ["Te", "2a", 0.2562, 0.3864, 0.0106], ["O", "2a", 0.0335, 0.6474, 0.0966], ["O", "2a", 0.1222, 0.347, 0.4884], ["O", "2a", 0.1676, 0.5795, 0.7931], ["O", "2a", 0.333, 0.2075, 0.2237], ["O", "2a", 0.4694, 0.1466, 0.9084]], "relaxed_in": "r²SCAN", "starting_structure": "a measured one from the Crystallography Open Database"}, "values": {"drift_mobility_300K_cm2_per_V_s": null}, "ground_state": {"method": "r²SCAN", "program": "our DFT code", "energy_above_hull_meV_per_atom": 0, "magnetic_order": "none"}, "notes_on_the_results": {"notes": ["No value is given, since the crystal has imaginary phonons in PBEsol at this structure, which wasn't relaxed in PBEsol. The crystal may distort, or be held by its atoms' own motion, or PBEsol may be wrong at this structure."]}, "run_times": {"this_property": ["ABINIT, PBEsol search for band valleys with its ground state (14 atoms, bands with spin–orbit coupling): 94 min on 32 vCPUs (AMD EPYC).", "ABINIT, PBEsol DFPT electron–phonon coupling with its ground state and iterative Boltzmann mobilities, stopped early after an imaginary phonon (14 atoms, 24-point q-mesh, bands with spin–orbit coupling): 8.0 h on 60 vCPUs (AMD EPYC)."]}}